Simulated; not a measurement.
{"formula": "Li2NbO3", "space_group": "Immm", "property": "lattice thermal conductivity", "of": {"temperature_K": 300}, "method": {"name": "harmonic phonons by finite displacements in r²SCAN", "program": "Our DFT code for the forces and phonopy 4.13 for the interpolation, with our own scripts for the force constants and sums", "known_error": "In our tests of r²SCAN, 11 of 136 crystals with a measured structure had an imaginary mode, and in 7 crystals whose lowest mode was at 20i to 73i cm⁻¹, VASP's lay within 9 cm⁻¹ of it."}, "notes": ["The electrons are smeared by 0.15 eV, which weakens any anomaly that comes from the Fermi surface.", "In a metal an imaginary mode can depend on the functional: in our test on a compound without moments, one of about 70i cm⁻¹ in r²SCAN was a real 75 in PBEsol.", "The k-points can move a metal's low modes far: in our tests a denser mesh raised one by half in one metal, and made a large imaginary one real in another.", "Wavevectors q are in the reciprocal axes of the conventional cell."], "structure": {"cell": {"a": 2.883, "b": 4.006, "c": 9.5}, "sites": [["Li", "4i", 0, 0, 0.3106], ["Nb", "2a", 0, 0, 0], ["O", "2d", 0.5, 0, 0.5], ["O", "4j", 0.5, 0, 0.1604]], "relaxed_in": "r²SCAN", "starting_structure": "a calculated one from the Alexandria database"}, "values": {"conductivity_W_per_m_K": null}, "ground_state": {"method": "r²SCAN", "program": "our DFT code", "energy_above_hull_meV_per_atom": 82, "magnetic_order": "none"}, "notes_on_the_results": {"notes": ["No conductivity was calculated, since the Boltzmann equation needs every phonon to be real.", "There are imaginary modes at 1 of the 13 wavevectors that were calculated. The lowest calculated mode is 292i cm⁻¹ at q = (1/3, 0, 1). It has 76% of its kinetic energy on Nb and 24% on O. So the crystal, as calculated, would distort at 0 K."]}, "run_times": {"this_property": ["Our DFT code, r²SCAN single point (6 atoms, 1,920 k-points): 12 s on 4 vCPUs (AMD EPYC).", "Our DFT code, r²SCAN single point, 80 runs: from 11 s (6 atoms, 1,920 k-points) to 75 s (24 atoms, 480 k-points) on 16 vCPUs (AMD EPYC), summing to 47 min.", "phonopy, phonon spectrum and thermal properties from given force constants (6 atoms): 3 s on 4 vCPUs (AMD EPYC).", "phonopy, phonon density of states from given force constants (6 atoms): 2 s on 4 vCPUs (AMD EPYC).", "Together these used 13 vCPU-hours."]}}